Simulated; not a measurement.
{"formula": "Mn2Ni5Zn2", "space_group": "C2/m", "property": "plasma frequency and Fermi velocity", "method": {"name": "r²SCAN", "program": "The DFT code and BoltzTraP2 26.3.1", "known_error": "In our tests on 28 metals, its plasma frequencies missed the measured ones by 13% in the median and were mostly too high, most of all in the magnets Fe and FeSn, at 1.7 and 2.6 times the measured."}, "notes": ["BoltzTraP2 interpolated the bands from 5280 irreducible k-points. The sums over the Fermi surface are at 300 K, without spin–orbit coupling. The plasma frequency is Drude's, unscreened. All electrons are taken to have one mean free path λ, which isn't calculated. Correlations that make electrons heavier are left out.", "These are the figures of the magnetic order that is given, and can change much with that order.", "The remaining notes are on the crystal's structure and ground state.", "r²SCAN can give a metal moments that are too large, or that the real one lacks, and can choose the wrong order."], "structure": {"cell": {"a": 12.153, "b": 2.913, "c": 6.432, "beta": 111.24}, "sites": [["Mn", "4i", 0.4393, 0, 0.6589], ["Ni", "2a", 0, 0, 0], ["Ni", "4i", 0.1094, 0, 0.6761], ["Ni", "4i", 0.2248, 0, 0.3376], ["Zn", "4i", 0.3348, 0, 0.9906]], "relaxed_in": "r²SCAN", "starting_structure": "a calculated one from the Alexandria database"}, "values": {"plasma_frequency_eV": 2.77, "rms_fermi_velocity_1e5_m_per_s": 2.98, "resistivity_times_mean_free_path_1e-16_ohm_m2": 20.8, "lowest_plasma_frequency_eV": 1.59, "highest_plasma_frequency_eV": 3.26, "resistivity_times_mean_free_path_along_best_axis_1e-16_ohm_m2": 14.7, "resistivity_times_mean_free_path_along_worst_axis_1e-16_ohm_m2": 53.4}, "ground_state": {"method": "r²SCAN", "program": "dft", "energy_above_hull_meV_per_atom": 89, "magnetic_order": "antiferromagnetic"}, "notes_on_the_results": {"notes": ["The plasma frequency is 3.26 eV along b, 3.15 along c and 1.59 normal to the bc plane, with a root mean square of 2.77. On their own k-mesh, these sums have 0.39 states per eV and atom at the Fermi level.", "The resistivity times λ is 14.7 × 10⁻¹⁶ Ω m² along b, 17.4 along c and 53.4 normal to the bc plane, with a harmonic mean of 20.8."]}, "run_times": {"this_property": ["r²SCAN single point with band energies, 37 runs (18 atoms, 432 k-points, spin-polarised): from 32 s (bands at 99 k-points) to 3.1 min (bands at 278 k-points) on 16 vCPUs, summing to 41 min.", "BoltzTraP2, band interpolation and Boltzmann transport, 4 runs (18 atoms, 26 bands): from 6 s (99 irreducible k-points) to 32 s (1,944 irreducible k-points) on 4 vCPUs (AMD EPYC), summing to 53 s.", "BoltzTraP2, band interpolation and Boltzmann transport (18 atoms, 26 bands, 5,280 irreducible k-points): 77 s on 32 vCPUs (AMD EPYC).", "Together these used 12 vCPU-hours."]}}